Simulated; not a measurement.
{"series": "A molecule breaks one of a surface atom's bonds (the etchant: H₂O; the surface: amorphous SiO₂ with 1.4 free OH per nm²; the site: 2; the bond: to *O (a back bond); the atom's end groups: (OH)₃; the atom's bonds to the solid: 1; the earlier steps: 2 × H₂O)", "what_changes": "the proton's relay", "about": "These values are gathered from the members' own records, and the series may have further members that aren't given here. A pair of members is compared in the methods that have both. The methods disagree on it if two put it in opposite orders, each by more than any stated margin, and it's otherwise too close to tell if one is within that margin. Signs are counted likewise. A percentage is null where the mean size is within the margin. Agreement between methods doesn't show that they're right.", "quantities": [{"quantity": "the barrier from the lowest earlier minimum on the surface to the saddle, in eV", "methods_and_checks": [{"for": ["H₂O", "none"], "about": "Plane-wave PAW DFT on slabs in VASP 6.6.1, with no zero-point terms. A learned potential proposed the structures, r²SCAN+rVV10 converged them, and any other method is a single point on those. Where 17 saddles from the same search were set against experiments, mostly for small molecules on silicon and metals, r²SCAN+rVV10's energy from the gas was off by 0.38 eV on average (70% of their mean size), and too low in 16. Against seven measured activation energies of eliminations from silanes, halodisilanes and germanes in the gas, r²SCAN+rVV10 with zero-point terms was off by 0.18 eV on average (8%), and missed our mark on the changes between like reactions (0.28 eV off, or about 100% of their mean size). On those molecules ωB97M-V (7%) and CCSD(T) (5%) met our marks. The highest step of one atom's removal didn't predict the measured activation energies of eight whole etches of Si and SiO₂, and missed our mark. Three of those, all by halogens or their atoms, had a stage for which no path to a stable product was found, and the other five were off by 0.8 eV on average (about 80%). These checks, and any counts of repeated searches, are from calculations in our DFT code, another code. The quickest 26 of 28 steps that were searched afresh in both codes had the same sort of outcome, though in one a search found only a part of the path. Their r²SCAN+rVV10 barriers and other energies differed by a mean 0.018 eV (under 2%), and by at most 0.05 eV but for two reaction energies (0.13 and 0.28 eV), whose searches probably found different products. The other 2 weren't compared. RPBE has no dispersion term, so can put a state that dispersion binds, as it does a large adsorbed molecule, far too high. The methods' agreement is therefore also counted without it. A value “on a cluster” is a hybrid's on the slab, corrected to the named method on a cluster that is cut from it, and so isn't independent of that hybrid's."}, {"for": ["a group of the surface"], "about": "Plane-wave PAW DFT on slabs in VASP 6.6.1, with no zero-point terms. A learned potential proposed the structures, r²SCAN+rVV10 converged them, and any other method is a single point on those. Where 17 saddles from the same search were set against experiments, mostly for small molecules on silicon and metals, r²SCAN+rVV10's energy from the gas was off by 0.38 eV on average (70% of their mean size), and too low in 16. Against seven measured activation energies of eliminations from silanes, halodisilanes and germanes in the gas, r²SCAN+rVV10 with zero-point terms was off by 0.18 eV on average (8%), and missed our mark on the changes between like reactions (0.28 eV off, or about 100% of their mean size). On those molecules ωB97M-V (7%) and CCSD(T) (5%) met our marks. The highest step of one atom's removal didn't predict the measured activation energies of eight whole etches of Si and SiO₂, and missed our mark. Three of those, all by halogens or their atoms, had a stage for which no path to a stable product was found, and the other five were off by 0.8 eV on average (about 80%). These checks, and any counts of repeated searches, are from calculations in our DFT code, another code. The quickest 26 of 28 steps that were searched afresh in both codes had the same sort of outcome, though in one a search found only a part of the path. Their r²SCAN+rVV10 barriers and other energies differed by a mean 0.018 eV (under 2%), and by at most 0.05 eV but for two reaction energies (0.13 and 0.28 eV), whose searches probably found different products. The other 2 weren't compared. RPBE has no dispersion term, so can put a state that dispersion binds, as it does a large adsorbed molecule, far too high. The methods' agreement is therefore also counted without it."}], "members": [{"member": "H₂O", "note": "Its own record lists a doubt. Its adsorbed state has a molecule bonded to another atom than the reacting one, and a rise from there includes any release of that. ", "r²SCAN+rVV10": 2.29, "HSE06-D3(BJ)": 2.32, "rev-vdW-DF2": 2.1, "RPBE": 2.05, "ωB97M-V on a cluster": 2.33}, {"member": "a group of the surface", "note": "Its own record lists a doubt. Its adsorbed state has a molecule bonded to another atom than the reacting one, and a rise from there includes any release of that. ", "r²SCAN+rVV10": 3.63, "HSE06-D3(BJ)": 3.68, "rev-vdW-DF2": 3.4, "RPBE": 3.31}, {"member": "none", "note": "Its own record lists a doubt. Its adsorbed state has a molecule bonded to another atom than the reacting one, and a rise from there includes any release of that. ", "r²SCAN+rVV10": 2.0, "HSE06-D3(BJ)": 2.03, "rev-vdW-DF2": 1.79, "RPBE": 1.99, "ωB97M-V on a cluster": 2.07}], "agreement": {"margin": 0.03, "all methods but RPBE and ωB97M-V on a cluster": {"on_each_member's_sign": {"agree": 3, "disagree": 0}, "on_each_pair's_order": {"agree": 3, "disagree": 0}}, "all methods": {"on_each_member's_sign": {"agree": 3, "disagree": 0}, "on_each_pair's_order": {"agree": 3, "disagree": 0}}, "HSE06-D3(BJ) against r²SCAN+rVV10": {"on_each_member's_sign": {"agree": 3, "disagree": 0}, "on_each_pair's_order": {"agree": 3, "disagree": 0}, "mean_difference": 0.0367, "mean_absolute_difference_as_percent_of_the_mean_size": 1.4, "mean_absolute_difference_in_changes_between_members_as_percent_of_their_mean_size": 1.2}, "rev-vdW-DF2 against r²SCAN+rVV10": {"on_each_member's_sign": {"agree": 3, "disagree": 0}, "on_each_pair's_order": {"agree": 3, "disagree": 0}, "mean_difference": -0.21, "mean_absolute_difference_as_percent_of_the_mean_size": 8.0, "mean_absolute_difference_in_changes_between_members_as_percent_of_their_mean_size": 2.5}, "RPBE against r²SCAN+rVV10": {"on_each_member's_sign": {"agree": 3, "disagree": 0}, "on_each_pair's_order": {"agree": 3, "disagree": 0}, "mean_difference": -0.19, "mean_absolute_difference_as_percent_of_the_mean_size": 7.2, "mean_absolute_difference_in_changes_between_members_as_percent_of_their_mean_size": 19.0}, "ωB97M-V on a cluster against r²SCAN+rVV10": {"on_each_member's_sign": {"agree": 2, "disagree": 0}, "on_each_pair's_order": {"agree": 1, "disagree": 0}, "mean_difference": 0.055, "mean_absolute_difference_as_percent_of_the_mean_size": 2.6, "mean_absolute_difference_in_changes_between_members_as_percent_of_their_mean_size": 10.3}}}, {"quantity": "the largest rise on the whole way from the reactants to the products, any desorption included, in eV", "methods_and_checks": [{"for": ["H₂O", "none"], "about": "Plane-wave PAW DFT on slabs in VASP 6.6.1, with no zero-point terms. A learned potential proposed the structures, r²SCAN+rVV10 converged them, and any other method is a single point on those. Where 17 saddles from the same search were set against experiments, mostly for small molecules on silicon and metals, r²SCAN+rVV10's energy from the gas was off by 0.38 eV on average (70% of their mean size), and too low in 16. Against seven measured activation energies of eliminations from silanes, halodisilanes and germanes in the gas, r²SCAN+rVV10 with zero-point terms was off by 0.18 eV on average (8%), and missed our mark on the changes between like reactions (0.28 eV off, or about 100% of their mean size). On those molecules ωB97M-V (7%) and CCSD(T) (5%) met our marks. The highest step of one atom's removal didn't predict the measured activation energies of eight whole etches of Si and SiO₂, and missed our mark. Three of those, all by halogens or their atoms, had a stage for which no path to a stable product was found, and the other five were off by 0.8 eV on average (about 80%). These checks, and any counts of repeated searches, are from calculations in our DFT code, another code. The quickest 26 of 28 steps that were searched afresh in both codes had the same sort of outcome, though in one a search found only a part of the path. Their r²SCAN+rVV10 barriers and other energies differed by a mean 0.018 eV (under 2%), and by at most 0.05 eV but for two reaction energies (0.13 and 0.28 eV), whose searches probably found different products. The other 2 weren't compared. RPBE has no dispersion term, so can put a state that dispersion binds, as it does a large adsorbed molecule, far too high. The methods' agreement is therefore also counted without it. A value “on a cluster” is a hybrid's on the slab, corrected to the named method on a cluster that is cut from it, and so isn't independent of that hybrid's."}, {"for": ["a group of the surface"], "about": "Plane-wave PAW DFT on slabs in VASP 6.6.1, with no zero-point terms. A learned potential proposed the structures, r²SCAN+rVV10 converged them, and any other method is a single point on those. Where 17 saddles from the same search were set against experiments, mostly for small molecules on silicon and metals, r²SCAN+rVV10's energy from the gas was off by 0.38 eV on average (70% of their mean size), and too low in 16. Against seven measured activation energies of eliminations from silanes, halodisilanes and germanes in the gas, r²SCAN+rVV10 with zero-point terms was off by 0.18 eV on average (8%), and missed our mark on the changes between like reactions (0.28 eV off, or about 100% of their mean size). On those molecules ωB97M-V (7%) and CCSD(T) (5%) met our marks. The highest step of one atom's removal didn't predict the measured activation energies of eight whole etches of Si and SiO₂, and missed our mark. Three of those, all by halogens or their atoms, had a stage for which no path to a stable product was found, and the other five were off by 0.8 eV on average (about 80%). These checks, and any counts of repeated searches, are from calculations in our DFT code, another code. The quickest 26 of 28 steps that were searched afresh in both codes had the same sort of outcome, though in one a search found only a part of the path. Their r²SCAN+rVV10 barriers and other energies differed by a mean 0.018 eV (under 2%), and by at most 0.05 eV but for two reaction energies (0.13 and 0.28 eV), whose searches probably found different products. The other 2 weren't compared. RPBE has no dispersion term, so can put a state that dispersion binds, as it does a large adsorbed molecule, far too high. The methods' agreement is therefore also counted without it."}], "members": [{"member": "H₂O", "note": "Its own record lists a doubt. Its adsorbed state has a molecule bonded to another atom than the reacting one, and a rise from there includes any release of that. It includes the relay's own desorption.", "r²SCAN+rVV10": 3.3, "HSE06-D3(BJ)": 3.18, "rev-vdW-DF2": 3.03, "RPBE": 2.05, "ωB97M-V on a cluster": 3.15}, {"member": "a group of the surface", "note": "Its own record lists a doubt. Its adsorbed state has a molecule bonded to another atom than the reacting one, and a rise from there includes any release of that. ", "r²SCAN+rVV10": 3.63, "HSE06-D3(BJ)": 3.68, "rev-vdW-DF2": 3.4, "RPBE": 3.31}, {"member": "none", "note": "Its own record lists a doubt. Its adsorbed state has a molecule bonded to another atom than the reacting one, and a rise from there includes any release of that. ", "r²SCAN+rVV10": 2.18, "HSE06-D3(BJ)": 2.11, "rev-vdW-DF2": 1.96, "RPBE": 1.99, "ωB97M-V on a cluster": 2.14}], "agreement": {"margin": 0.03, "all methods but RPBE and ωB97M-V on a cluster": {"on_each_member's_sign": {"agree": 3, "disagree": 0}, "on_each_pair's_order": {"agree": 3, "disagree": 0}}, "all methods": {"on_each_member's_sign": {"agree": 3, "disagree": 0}, "on_each_pair's_order": {"agree": 3, "disagree": 0}}, "HSE06-D3(BJ) against r²SCAN+rVV10": {"on_each_member's_sign": {"agree": 3, "disagree": 0}, "on_each_pair's_order": {"agree": 3, "disagree": 0}, "mean_difference": -0.0467, "mean_absolute_difference_as_percent_of_the_mean_size": 2.6, "mean_absolute_difference_in_changes_between_members_as_percent_of_their_mean_size": 11.7}, "rev-vdW-DF2 against r²SCAN+rVV10": {"on_each_member's_sign": {"agree": 3, "disagree": 0}, "on_each_pair's_order": {"agree": 3, "disagree": 0}, "mean_difference": -0.24, "mean_absolute_difference_as_percent_of_the_mean_size": 7.9, "mean_absolute_difference_in_changes_between_members_as_percent_of_their_mean_size": 3.4}, "RPBE against r²SCAN+rVV10": {"on_each_member's_sign": {"agree": 3, "disagree": 0}, "on_each_pair's_order": {"agree": 3, "disagree": 0}, "mean_difference": -0.587, "mean_absolute_difference_as_percent_of_the_mean_size": 19.3, "mean_absolute_difference_in_changes_between_members_as_percent_of_their_mean_size": 73.1}, "ωB97M-V on a cluster against r²SCAN+rVV10": {"on_each_member's_sign": {"agree": 2, "disagree": 0}, "on_each_pair's_order": {"agree": 1, "disagree": 0}, "mean_difference": -0.095, "mean_absolute_difference_as_percent_of_the_mean_size": 3.5, "mean_absolute_difference_in_changes_between_members_as_percent_of_their_mean_size": 9.8}}}, {"quantity": "the saddle's energy from the gas, in eV", "methods_and_checks": [{"for": ["H₂O", "none"], "about": "Plane-wave PAW DFT on slabs in VASP 6.6.1, with no zero-point terms. A learned potential proposed the structures, r²SCAN+rVV10 converged them, and any other method is a single point on those. Where 17 saddles from the same search were set against experiments, mostly for small molecules on silicon and metals, r²SCAN+rVV10's energy from the gas was off by 0.38 eV on average (70% of their mean size), and too low in 16. Against seven measured activation energies of eliminations from silanes, halodisilanes and germanes in the gas, r²SCAN+rVV10 with zero-point terms was off by 0.18 eV on average (8%), and missed our mark on the changes between like reactions (0.28 eV off, or about 100% of their mean size). On those molecules ωB97M-V (7%) and CCSD(T) (5%) met our marks. The highest step of one atom's removal didn't predict the measured activation energies of eight whole etches of Si and SiO₂, and missed our mark. Three of those, all by halogens or their atoms, had a stage for which no path to a stable product was found, and the other five were off by 0.8 eV on average (about 80%). These checks, and any counts of repeated searches, are from calculations in our DFT code, another code. The quickest 26 of 28 steps that were searched afresh in both codes had the same sort of outcome, though in one a search found only a part of the path. Their r²SCAN+rVV10 barriers and other energies differed by a mean 0.018 eV (under 2%), and by at most 0.05 eV but for two reaction energies (0.13 and 0.28 eV), whose searches probably found different products. The other 2 weren't compared. RPBE has no dispersion term, so can put a state that dispersion binds, as it does a large adsorbed molecule, far too high. The methods' agreement is therefore also counted without it. A value “on a cluster” is a hybrid's on the slab, corrected to the named method on a cluster that is cut from it, and so isn't independent of that hybrid's."}, {"for": ["a group of the surface"], "about": "Plane-wave PAW DFT on slabs in VASP 6.6.1, with no zero-point terms. A learned potential proposed the structures, r²SCAN+rVV10 converged them, and any other method is a single point on those. Where 17 saddles from the same search were set against experiments, mostly for small molecules on silicon and metals, r²SCAN+rVV10's energy from the gas was off by 0.38 eV on average (70% of their mean size), and too low in 16. Against seven measured activation energies of eliminations from silanes, halodisilanes and germanes in the gas, r²SCAN+rVV10 with zero-point terms was off by 0.18 eV on average (8%), and missed our mark on the changes between like reactions (0.28 eV off, or about 100% of their mean size). On those molecules ωB97M-V (7%) and CCSD(T) (5%) met our marks. The highest step of one atom's removal didn't predict the measured activation energies of eight whole etches of Si and SiO₂, and missed our mark. Three of those, all by halogens or their atoms, had a stage for which no path to a stable product was found, and the other five were off by 0.8 eV on average (about 80%). These checks, and any counts of repeated searches, are from calculations in our DFT code, another code. The quickest 26 of 28 steps that were searched afresh in both codes had the same sort of outcome, though in one a search found only a part of the path. Their r²SCAN+rVV10 barriers and other energies differed by a mean 0.018 eV (under 2%), and by at most 0.05 eV but for two reaction energies (0.13 and 0.28 eV), whose searches probably found different products. The other 2 weren't compared. RPBE has no dispersion term, so can put a state that dispersion binds, as it does a large adsorbed molecule, far too high. The methods' agreement is therefore also counted without it."}], "members": [{"member": "H₂O", "note": "Its own record lists a doubt. Its adsorbed state has a molecule bonded to another atom than the reacting one, and a rise from there includes any release of that. ", "r²SCAN+rVV10": -0.14, "HSE06-D3(BJ)": 0.08, "rev-vdW-DF2": -0.08, "RPBE": 0.84, "ωB97M-V on a cluster": 0.1}, {"member": "a group of the surface", "note": "Its own record lists a doubt. Its adsorbed state has a molecule bonded to another atom than the reacting one, and a rise from there includes any release of that. ", "r²SCAN+rVV10": 2.27, "HSE06-D3(BJ)": 2.43, "rev-vdW-DF2": 2.23, "RPBE": 2.64}, {"member": "none", "note": "Its own record lists a doubt. Its adsorbed state has a molecule bonded to another atom than the reacting one, and a rise from there includes any release of that. ", "r²SCAN+rVV10": 0.64, "HSE06-D3(BJ)": 0.78, "rev-vdW-DF2": 0.62, "RPBE": 1.34, "ωB97M-V on a cluster": 0.78}], "agreement": {"margin": 0.03, "all methods but RPBE and ωB97M-V on a cluster": {"on_each_member's_sign": {"agree": 2, "disagree": 1}, "on_each_pair's_order": {"agree": 3, "disagree": 0}}, "all methods": {"on_each_member's_sign": {"agree": 2, "disagree": 1}, "on_each_pair's_order": {"agree": 3, "disagree": 0}}, "HSE06-D3(BJ) against r²SCAN+rVV10": {"on_each_member's_sign": {"agree": 2, "disagree": 1}, "on_each_pair's_order": {"agree": 3, "disagree": 0}, "mean_difference": 0.173, "mean_absolute_difference_as_percent_of_the_mean_size": 17.0, "mean_absolute_difference_in_changes_between_members_as_percent_of_their_mean_size": 3.3}, "rev-vdW-DF2 against r²SCAN+rVV10": {"on_each_member's_sign": {"agree": 3, "disagree": 0}, "on_each_pair's_order": {"agree": 3, "disagree": 0}, "mean_difference": 0.0, "mean_absolute_difference_as_percent_of_the_mean_size": 3.9, "mean_absolute_difference_in_changes_between_members_as_percent_of_their_mean_size": 4.1}, "RPBE against r²SCAN+rVV10": {"on_each_member's_sign": {"agree": 2, "disagree": 1}, "on_each_pair's_order": {"agree": 3, "disagree": 0}, "mean_difference": 0.683, "mean_absolute_difference_as_percent_of_the_mean_size": 67.2, "mean_absolute_difference_in_changes_between_members_as_percent_of_their_mean_size": 25.3}, "ωB97M-V on a cluster against r²SCAN+rVV10": {"on_each_member's_sign": {"agree": 1, "disagree": 1}, "on_each_pair's_order": {"agree": 1, "disagree": 0}, "mean_difference": 0.19, "mean_absolute_difference_as_percent_of_the_mean_size": 48.7, "mean_absolute_difference_in_changes_between_members_as_percent_of_their_mean_size": 12.8}}}, {"quantity": "the adsorption energy, in eV", "methods_and_checks": [{"for": ["H₂O", "none"], "about": "Plane-wave PAW DFT on slabs in VASP 6.6.1, with no zero-point terms. A learned potential proposed the structures, r²SCAN+rVV10 converged them, and any other method is a single point on those. Where 17 saddles from the same search were set against experiments, mostly for small molecules on silicon and metals, r²SCAN+rVV10's energy from the gas was off by 0.38 eV on average (70% of their mean size), and too low in 16. Against seven measured activation energies of eliminations from silanes, halodisilanes and germanes in the gas, r²SCAN+rVV10 with zero-point terms was off by 0.18 eV on average (8%), and missed our mark on the changes between like reactions (0.28 eV off, or about 100% of their mean size). On those molecules ωB97M-V (7%) and CCSD(T) (5%) met our marks. The highest step of one atom's removal didn't predict the measured activation energies of eight whole etches of Si and SiO₂, and missed our mark. Three of those, all by halogens or their atoms, had a stage for which no path to a stable product was found, and the other five were off by 0.8 eV on average (about 80%). These checks, and any counts of repeated searches, are from calculations in our DFT code, another code. The quickest 26 of 28 steps that were searched afresh in both codes had the same sort of outcome, though in one a search found only a part of the path. Their r²SCAN+rVV10 barriers and other energies differed by a mean 0.018 eV (under 2%), and by at most 0.05 eV but for two reaction energies (0.13 and 0.28 eV), whose searches probably found different products. The other 2 weren't compared. RPBE has no dispersion term, so can put a state that dispersion binds, as it does a large adsorbed molecule, far too high. The methods' agreement is therefore also counted without it. A value “on a cluster” is a hybrid's on the slab, corrected to the named method on a cluster that is cut from it, and so isn't independent of that hybrid's."}, {"for": ["a group of the surface"], "about": "Plane-wave PAW DFT on slabs in VASP 6.6.1, with no zero-point terms. A learned potential proposed the structures, r²SCAN+rVV10 converged them, and any other method is a single point on those. Where 17 saddles from the same search were set against experiments, mostly for small molecules on silicon and metals, r²SCAN+rVV10's energy from the gas was off by 0.38 eV on average (70% of their mean size), and too low in 16. Against seven measured activation energies of eliminations from silanes, halodisilanes and germanes in the gas, r²SCAN+rVV10 with zero-point terms was off by 0.18 eV on average (8%), and missed our mark on the changes between like reactions (0.28 eV off, or about 100% of their mean size). On those molecules ωB97M-V (7%) and CCSD(T) (5%) met our marks. The highest step of one atom's removal didn't predict the measured activation energies of eight whole etches of Si and SiO₂, and missed our mark. Three of those, all by halogens or their atoms, had a stage for which no path to a stable product was found, and the other five were off by 0.8 eV on average (about 80%). These checks, and any counts of repeated searches, are from calculations in our DFT code, another code. The quickest 26 of 28 steps that were searched afresh in both codes had the same sort of outcome, though in one a search found only a part of the path. Their r²SCAN+rVV10 barriers and other energies differed by a mean 0.018 eV (under 2%), and by at most 0.05 eV but for two reaction energies (0.13 and 0.28 eV), whose searches probably found different products. The other 2 weren't compared. RPBE has no dispersion term, so can put a state that dispersion binds, as it does a large adsorbed molecule, far too high. The methods' agreement is therefore also counted without it."}], "members": [{"member": "H₂O", "note": "Its own record lists a doubt. Its adsorbed state has a molecule bonded to another atom than the reacting one, and a rise from there includes any release of that. ", "r²SCAN+rVV10": -2.42, "HSE06-D3(BJ)": -2.25, "rev-vdW-DF2": -2.18, "RPBE": -1.21, "ωB97M-V on a cluster": -2.23}, {"member": "a group of the surface", "note": "Its own record lists a doubt. Its adsorbed state has a molecule bonded to another atom than the reacting one, and a rise from there includes any release of that. ", "r²SCAN+rVV10": -1.36, "HSE06-D3(BJ)": -1.25, "rev-vdW-DF2": -1.17, "RPBE": -0.67}, {"member": "none", "note": "Its own record lists a doubt. Its adsorbed state has a molecule bonded to another atom than the reacting one, and a rise from there includes any release of that. ", "r²SCAN+rVV10": -1.36, "HSE06-D3(BJ)": -1.25, "rev-vdW-DF2": -1.16, "RPBE": -0.65, "ωB97M-V on a cluster": -1.29}], "agreement": {"margin": 0.03, "all methods but RPBE and ωB97M-V on a cluster": {"on_each_member's_sign": {"agree": 3, "disagree": 0}, "on_each_pair's_order": {"agree": 2, "disagree": 0, "too_close_to_tell": 1}}, "all methods": {"on_each_member's_sign": {"agree": 3, "disagree": 0}, "on_each_pair's_order": {"agree": 2, "disagree": 0, "too_close_to_tell": 1}}, "HSE06-D3(BJ) against r²SCAN+rVV10": {"on_each_member's_sign": {"agree": 3, "disagree": 0}, "on_each_pair's_order": {"agree": 2, "disagree": 0, "too_close_to_tell": 1}, "mean_difference": 0.13, "mean_absolute_difference_as_percent_of_the_mean_size": 7.6, "mean_absolute_difference_in_changes_between_members_as_percent_of_their_mean_size": 5.7}, "rev-vdW-DF2 against r²SCAN+rVV10": {"on_each_member's_sign": {"agree": 3, "disagree": 0}, "on_each_pair's_order": {"agree": 2, "disagree": 0, "too_close_to_tell": 1}, "mean_difference": 0.21, "mean_absolute_difference_as_percent_of_the_mean_size": 12.3, "mean_absolute_difference_in_changes_between_members_as_percent_of_their_mean_size": 4.7}, "RPBE against r²SCAN+rVV10": {"on_each_member's_sign": {"agree": 3, "disagree": 0}, "on_each_pair's_order": {"agree": 2, "disagree": 0, "too_close_to_tell": 1}, "mean_difference": 0.87, "mean_absolute_difference_as_percent_of_the_mean_size": 50.8, "mean_absolute_difference_in_changes_between_members_as_percent_of_their_mean_size": 49.1}, "ωB97M-V on a cluster against r²SCAN+rVV10": {"on_each_member's_sign": {"agree": 2, "disagree": 0}, "on_each_pair's_order": {"agree": 1, "disagree": 0}, "mean_difference": 0.13, "mean_absolute_difference_as_percent_of_the_mean_size": 6.9, "mean_absolute_difference_in_changes_between_members_as_percent_of_their_mean_size": 11.3}}}, {"quantity": "the reaction energy, in eV", "methods_and_checks": [{"for": ["H₂O", "none"], "about": "Plane-wave PAW DFT on slabs in VASP 6.6.1, with no zero-point terms. A learned potential proposed the structures, r²SCAN+rVV10 converged them, and any other method is a single point on those. Where 17 saddles from the same search were set against experiments, mostly for small molecules on silicon and metals, r²SCAN+rVV10's energy from the gas was off by 0.38 eV on average (70% of their mean size), and too low in 16. Against seven measured activation energies of eliminations from silanes, halodisilanes and germanes in the gas, r²SCAN+rVV10 with zero-point terms was off by 0.18 eV on average (8%), and missed our mark on the changes between like reactions (0.28 eV off, or about 100% of their mean size). On those molecules ωB97M-V (7%) and CCSD(T) (5%) met our marks. The highest step of one atom's removal didn't predict the measured activation energies of eight whole etches of Si and SiO₂, and missed our mark. Three of those, all by halogens or their atoms, had a stage for which no path to a stable product was found, and the other five were off by 0.8 eV on average (about 80%). These checks, and any counts of repeated searches, are from calculations in our DFT code, another code. The quickest 26 of 28 steps that were searched afresh in both codes had the same sort of outcome, though in one a search found only a part of the path. Their r²SCAN+rVV10 barriers and other energies differed by a mean 0.018 eV (under 2%), and by at most 0.05 eV but for two reaction energies (0.13 and 0.28 eV), whose searches probably found different products. The other 2 weren't compared. RPBE has no dispersion term, so can put a state that dispersion binds, as it does a large adsorbed molecule, far too high. The methods' agreement is therefore also counted without it. A value “on a cluster” is a hybrid's on the slab, corrected to the named method on a cluster that is cut from it, and so isn't independent of that hybrid's. A relay comes back unchanged, so it can't change this energy. Any differences here only show which forms of the surface and the product each case's search found."}, {"for": ["a group of the surface"], "about": "Plane-wave PAW DFT on slabs in VASP 6.6.1, with no zero-point terms. A learned potential proposed the structures, r²SCAN+rVV10 converged them, and any other method is a single point on those. Where 17 saddles from the same search were set against experiments, mostly for small molecules on silicon and metals, r²SCAN+rVV10's energy from the gas was off by 0.38 eV on average (70% of their mean size), and too low in 16. Against seven measured activation energies of eliminations from silanes, halodisilanes and germanes in the gas, r²SCAN+rVV10 with zero-point terms was off by 0.18 eV on average (8%), and missed our mark on the changes between like reactions (0.28 eV off, or about 100% of their mean size). On those molecules ωB97M-V (7%) and CCSD(T) (5%) met our marks. The highest step of one atom's removal didn't predict the measured activation energies of eight whole etches of Si and SiO₂, and missed our mark. Three of those, all by halogens or their atoms, had a stage for which no path to a stable product was found, and the other five were off by 0.8 eV on average (about 80%). These checks, and any counts of repeated searches, are from calculations in our DFT code, another code. The quickest 26 of 28 steps that were searched afresh in both codes had the same sort of outcome, though in one a search found only a part of the path. Their r²SCAN+rVV10 barriers and other energies differed by a mean 0.018 eV (under 2%), and by at most 0.05 eV but for two reaction energies (0.13 and 0.28 eV), whose searches probably found different products. The other 2 weren't compared. RPBE has no dispersion term, so can put a state that dispersion binds, as it does a large adsorbed molecule, far too high. The methods' agreement is therefore also counted without it. A relay comes back unchanged, so it can't change this energy. Any differences here only show which forms of the surface and the product each case's search found."}], "members": [{"member": "H₂O", "note": "Its own record lists a doubt. Its adsorbed state has a molecule bonded to another atom than the reacting one, and a rise from there includes any release of that. It's to the lowest product found. The path's own is +0.88 eV in r²SCAN+rVV10.", "r²SCAN+rVV10": 0.76, "HSE06-D3(BJ)": 0.79, "rev-vdW-DF2": 0.72, "RPBE": 0.17}, {"member": "a group of the surface", "note": "Its own record lists a doubt. Its adsorbed state has a molecule bonded to another atom than the reacting one, and a rise from there includes any release of that. ", "r²SCAN+rVV10": 0.76, "HSE06-D3(BJ)": 0.8, "rev-vdW-DF2": 0.72, "RPBE": 0.18}, {"member": "none", "note": "Its own record lists a doubt. Its adsorbed state has a molecule bonded to another atom than the reacting one, and a rise from there includes any release of that. It's to the lowest product found. The path's own is +0.83 eV in r²SCAN+rVV10.", "r²SCAN+rVV10": 0.76, "HSE06-D3(BJ)": 0.8, "rev-vdW-DF2": 0.72, "RPBE": 0.18}], "agreement": {"margin": 0.03, "all methods but RPBE": {"on_each_member's_sign": {"agree": 3, "disagree": 0}, "on_each_pair's_order": {"agree": 0, "disagree": 0, "too_close_to_tell": 3}}, "all methods": {"on_each_member's_sign": {"agree": 3, "disagree": 0}, "on_each_pair's_order": {"agree": 0, "disagree": 0, "too_close_to_tell": 3}}, "HSE06-D3(BJ) against r²SCAN+rVV10": {"on_each_member's_sign": {"agree": 3, "disagree": 0}, "on_each_pair's_order": {"agree": 0, "disagree": 0, "too_close_to_tell": 3}, "mean_difference": 0.0367, "mean_absolute_difference_as_percent_of_the_mean_size": 4.8, "mean_absolute_difference_in_changes_between_members_as_percent_of_their_mean_size": null}, "rev-vdW-DF2 against r²SCAN+rVV10": {"on_each_member's_sign": {"agree": 3, "disagree": 0}, "on_each_pair's_order": {"agree": 0, "disagree": 0, "too_close_to_tell": 3}, "mean_difference": -0.04, "mean_absolute_difference_as_percent_of_the_mean_size": 5.3, "mean_absolute_difference_in_changes_between_members_as_percent_of_their_mean_size": null}, "RPBE against r²SCAN+rVV10": {"on_each_member's_sign": {"agree": 3, "disagree": 0}, "on_each_pair's_order": {"agree": 0, "disagree": 0, "too_close_to_tell": 3}, "mean_difference": -0.583, "mean_absolute_difference_as_percent_of_the_mean_size": 76.8, "mean_absolute_difference_in_changes_between_members_as_percent_of_their_mean_size": null}}}]}